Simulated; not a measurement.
{"formula": "MnGeO4", "space_group": "I4_1md", "property": "band gap and magnetic moments under pressure", "method": {"name": "r²SCAN+U (U = 1.7 eV on Mn), from cells of slightly less and more volume with the shape and atoms relaxed, at 0 K", "program": "dft", "known_error": "In our tests of r²SCAN on nine mostly stiff crystals without moments, the gap's dE/d ln V was on average 1.0 eV from the measured one and its dE/dP 7 meV per GPa, though a soft crystal's error per GPa can be many times that, and those tests say nothing of a magnet's slopes."}, "notes": ["The remaining notes are on the crystal's structure and ground state.", "In our tests on oxides, the gap in r²SCAN with a U missed measured ones by 0.5 eV on average, and was about as often too wide as too narrow.", "r²SCAN+U can choose the wrong magnetic order, or give one to a crystal that really has none."], "values": {"gap_slope_with_pressure_meV_per_GPa": 26.0, "gap_slope_with_log_volume_eV": -6.41, "least_direct_gap_slope_with_log_volume_eV": -6.13, "log_moment_slope_with_log_volume": 0.51, "hydrostatic_bulk_modulus_GPa": 247}, "structure": {"cell": {"a": 6.217, "c": 5.774}, "sites": [["Mn", "4a", 0, 0, 0], ["Ge", "4a", 0, 0, 0.4986], ["O", "8b", 0, 0.3058, 0.5012], ["O", "8b", 0, 0.3062, 0.9983]], "relaxed_in": "r²SCAN+U (U = 1.7 eV on Mn)", "starting_structure": "a calculated one from the Alexandria database"}, "ground_state": {"method": "r²SCAN+U", "program": "dft", "energy_above_hull_meV_per_atom": 1, "band_gap_eV": 1.38, "magnetic_order": "antiferromagnetic"}, "notes_on_the_results": {"notes": ["With 2% less and more volume (steps of 0.02 in ln V), and the shape and atoms relaxed, in the same magnetic order, the pressure changes by +5.20 and −4.68 GPa, which is a bulk modulus of 247 GPa. Each 1% of volume changes a by 0.39% and c by 0.22%.", "The r²SCAN+U gap changes by +127 meV when squeezed and by −129 meV when stretched, so dE/d ln V is −6.41 eV and dE/dP is 26.0 meV per GPa.", "The least direct gap changes by +121 meV when squeezed and by −124 meV when stretched, so its dE/d ln V is −6.13 eV and its dE/dP is 24.8 meV per GPa.", "The integral of the spin density's size, which is 0.55 μB per atom, changes by −0.99% when squeezed and by +1.06% when stretched, so d ln m/d ln V is 0.51."]}, "run_times": {"this_property": ["r²SCAN+U relaxation in a fixed cell, 7 runs (24 atoms, 192 k-points, spin-polarised): from 32 s (1 step) to 60 s (4 steps) on 16 vCPUs (AMD EPYC), summing to 5.2 min.", "r²SCAN+U single point with band energies, 3 runs (24 atoms, 192 k-points, bands at 51 k-points, spin-polarised): 24 to 30 s each on 16 vCPUs (AMD EPYC), summing to 83 s.", "Together these used 1.8 vCPU-hours."]}}